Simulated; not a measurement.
{"material": "amorphous SiO₂/largely crystalline HfO₂ with an oxide layer of Ga", "family": "dipole layers between amorphous silica and largely crystalline hafnia", "design": {"dopant": "Ga", "codopant": null, "share": 50}, "added_cations_1e14_per_cm2": {"Ga": 7.26}, "method": "Learned potentials made this structure. NEP89 quenched the two films, and PET-MAD relaxed them, and then, with every mass set to 25 u, melted the middle of the stack at 5000 K, held it at 3200 K for 4.5 ps, cooled it to 1400 K in 9 ps and then to 100 K, and relaxed it. r²SCAN at 500 eV (PAW, Γ point, dipole correction) then relaxed it for up to 12 steps, towards 0.12 eV/Å. Atoms tagged 0 stayed where the potentials put them, and those tagged 2 moved as one body. The undoped stacks' and crystalline oxides' values were calculated beforehand in the DFT code, with the same PAW files. A threshold shift is the vacuum step of a blank, which is the same stack with a layer of HfO₂, less this stack's.", "check_against_measurements": "This method missed its check: for six elements, differences between mean shifts were 0.32 V off, where 0.25 was allowed and predicting no change gives 0.44. That supports a large change's direction, and not its size. The other quantities are unchecked. No measured shift was compared for Ga.", "limits": "There is no silicon channel, gate metal or fixed charge, and the layer was put at the interface by hand. The potentials have no explicit long-range electrostatics. PET-MAD's energies favour large dipoles more than r²SCAN's do, so it probably exaggerates differences between layers. The slab's free faces can set its gap. The melt's height is fixed by an assumed volume for each oxide, which the added thickness mostly repeats.", "note": "This is one small glass. Its step scatters from glass to glass by 0.6 to 1.2 V, depending on the layer, so only the mean of many is a prediction. A state's shares are as the DFT code divides it among the atoms, and another division would give other shares.", "zero_of_the_shifts": "The blank only adds HfO₂ to HfO₂, which should shift nothing, yet its vacuum step lies 0.26 ± 0.05 V from that of the stack with no layer, for an unknown cause. So the zero of these shifts is unsure by about that much, and those from the blank were mostly more negative than the measured ones.", "threshold_shift_of_all_cells_V": {"mean": 0.137, "standard_error": 0.067, "cells": 128, "mean_from_the_stack_with_no_layer": 0.402}, "r2SCAN": {"vacuum_step_hafnia_less_silica_eV": -2.146, "slab_gap_eV": 3.712, "highest_filled_state_shares": {"O": 0.96, "Si": 0.03, "Hf": 0.0, "Ga": 0.02}, "lowest_empty_state_shares": {"O": 0.52, "Si": 0.02, "Hf": 0.16, "Ga": 0.3}, "threshold_shift_V": 1.148, "largest_force_left_eV_per_angstrom": 0.091, "dopants": {"Ga": {"effective_coordination_number": 4.11, "oxygen_bond_angstrom": 1.875, "share_of_its_oxygens_on_Si": 0.41, "share_of_its_oxygens_on_Hf": 0.56}}, "Si_O_Si_bridges": 42, "oxygens_on_one_Si": 12, "O_O_bonds": 0}, "structure_from_the_learned_potentials": {"cell_angstrom": [10.5, 10.5, 29.0], "elements": "O O Si Si Si Si O Si O O O Si O O O O O O O O Si Si Si Si O O O O O O O Si O O O O O O Si O Si O O O Si Si Si Si O O Si Si Si O O O Si O O O O O O Si Si Si O O O O O O Hf O O O Hf O Hf O O Hf Hf O Hf O O O O Hf O Hf Hf O O O O O O O O O O O O O O O O Hf O O Hf Hf O Hf O O O O Hf Hf Hf O Hf Hf Hf Hf O O O O O O Hf O O O O Hf Hf O O Hf Ga O Ga O O Ga O O Ga Ga O Ga O Ga O Ga O O O O", "tags": "01000011111001110101001001000010001001101101101111101111101100010011000011211122222122212221112211222121211111121222211212121221121122211211212111111111111111111111", "positions_angstrom": [[1.488, 1.186, 7.11], [4.326, 1.28, 10.462], [5.208, 3.607, 6.454], [2.001, 6.512, 8.675], [0.108, 1.765, 7.805], [2.524, 10.424, 6.884], [0.299, 4.497, 12.245], [0.652, 3.084, 12.987], [4.324, 3.584, 15.208], [4.439, 4.886, 10.247], [9.287, 0.181, 10.509], [10.142, 4.735, 8.105], [2.964, 9.984, 8.403], [1.426, 9.05, 11.664], [3.992, 9.357, 10.415], [7.254, 8.921, 10.804], [0.076, 7.246, 5.311], [9.017, 9.125, 12.688], [6.92, 10.474, 6.323], [6.685, 0.243, 12.562], [5.449, 0.636, 6.657], [6.545, 5.991, 6.596], [5.357, 4.466, 11.552], [3.738, 6.014, 6.319], [5.057, 3.62, 8.071], [6.625, 4.231, 10.424], [7.717, 6.801, 5.84], [5.443, 2.107, 5.977], [2.614, 6.814, 5.487], [1.752, 9.341, 5.952], [2.353, 7.195, 10.087], [5.653, 4.68, 9.134], [9.348, 0.839, 7.295], [1.266, 7.563, 7.679], [0.284, 1.852, 9.399], [9.539, 5.99, 7.284], [3.376, 6.123, 7.904], [5.5, 5.72, 12.508], [9.868, 5.738, 12.791], [9.103, 8.836, 6.426], [2.867, 8.376, 11.101], [8.772, 2.576, 11.238], [10.342, 3.314, 7.324], [2.096, 3.318, 13.673], [8.849, 3.944, 14.658], [9.23, 7.217, 6.24], [9.966, 1.619, 10.791], [7.347, 9.274, 12.384], [5.271, 3.075, 12.373], [9.007, 4.459, 9.154], [2.728, 3.347, 15.182], [4.172, 0.146, 9.282], [5.087, 7.189, 13.098], [8.542, 5.711, 11.893], [0.173, 7.119, 12.705], [0.252, 5.882, 17.801], [10.359, 8.471, 11.863], [7.96, 9.428, 8.52], [0.615, 1.819, 11.963], [9.768, 8.233, 10.336], [6.523, 4.466, 6.028], [3.907, 4.44, 5.891], [3.986, 0.092, 6.137], [8.582, 9.314, 9.99], [1.427, 7.761, 6.062], [8.323, 10.082, 7.093], [9.482, 5.424, 14.359], [4.48, 1.191, 13.944], [5.176, 6.732, 6.129], [1.083, 5.178, 8.715], [6.45, 5.825, 8.247], [5.37, 0.556, 8.276], [7.441, 1.761, 19.624], [2.136, 2.908, 19.663], [7.472, 4.255, 21.867], [9.187, 8.192, 19.571], [5.696, 4.488, 18.442], [9.28, 5.642, 19.983], [7.473, 8.036, 23.246], [0.477, 6.789, 21.664], [3.972, 4.261, 21.876], [5.723, 5.371, 22.15], [3.971, 8.039, 23.252], [7.319, 8.559, 17.966], [5.723, 0.127, 22.159], [0.473, 4.26, 21.876], [9.222, 1.49, 23.639], [7.392, 0.533, 17.966], [2.222, 1.495, 23.646], [3.972, 2.791, 23.27], [5.723, 1.492, 23.636], [0.416, 7.07, 19.603], [7.432, 7.164, 19.508], [2.218, 5.669, 19.756], [2.223, 9.187, 23.683], [2.222, 3.939, 23.689], [5.085, 9.374, 16.176], [2.142, 8.156, 20.091], [9.219, 3.935, 23.688], [0.475, 9.514, 21.866], [3.965, 1.542, 21.683], [5.633, 5.685, 20.026], [2.221, 6.744, 23.63], [4.447, 0.909, 17.706], [7.471, 1.537, 21.681], [9.175, 2.974, 19.685], [6.389, 1.678, 15.574], [5.69, 2.983, 19.871], [9.39, 0.899, 16.452], [3.972, 1.899, 19.468], [2.082, 7.597, 15.884], [3.96, 6.79, 21.666], [9.144, 9.541, 17.84], [0.474, 8.037, 23.251], [5.725, 9.183, 23.678], [2.223, 0.133, 22.164], [7.473, 9.51, 21.86], [7.441, 5.696, 18.093], [7.378, 3.736, 14.079], [3.971, 9.514, 21.866], [3.958, 7.613, 16.271], [0.472, 2.79, 23.271], [5.654, 9.728, 18.277], [9.224, 6.74, 23.618], [0.416, 1.774, 19.6], [9.222, 5.371, 22.15], [2.222, 5.377, 22.155], [3.889, 7.179, 19.613], [5.692, 0.427, 19.993], [5.726, 3.937, 23.689], [5.645, 8.223, 19.756], [2.366, 0.431, 20.032], [5.721, 6.743, 23.617], [0.474, 1.542, 21.684], [7.472, 2.788, 23.267], [9.448, 8.372, 16.29], [9.228, 0.442, 19.95], [9.221, 9.18, 23.676], [0.38, 3.137, 17.867], [9.102, 4.432, 18.246], [9.224, 0.127, 22.159], [3.938, 3.576, 18.122], [7.471, 6.784, 21.662], [2.064, 4.365, 18.135], [8.488, 4.282, 10.812], [8.836, 3.677, 16.259], [2.056, 9.59, 18.785], [2.193, 1.908, 15.846], [9.996, 2.862, 14.142], [4.821, 0.643, 15.698], [3.672, 8.777, 18.189], [3.75, 7.735, 12.328], [7.849, 1.925, 16.59], [0.557, 1.659, 16.554], [7.291, 3.154, 18.024], [5.076, 1.072, 12.143], [4.342, 6.233, 17.772], [0.433, 7.405, 16.52], [6.387, 8.165, 13.101], [5.724, 2.903, 14.257], [2.117, 4.51, 16.147], [4.698, 6.919, 14.632], [0.662, 8.517, 18.12], [0.829, 0.493, 18.044]]}, "structure_after_r2SCAN": {"cell_angstrom": [10.5, 10.5, 29.0], "elements": "O O Si Si Si Si O Si O O O Si O O O O O O O O Si Si Si Si O O O O O O O Si O O O O O O Si O Si O O O Si Si Si Si O O Si Si Si O O O Si O O O O O O Si Si Si O O O O O O Hf O O O Hf O Hf O O Hf Hf O Hf O O O O Hf O Hf Hf O O O O O O O O O O O O O O O O Hf O O Hf Hf O Hf O O O O Hf Hf Hf O Hf Hf Hf Hf O O O O O O Hf O O O O Hf Hf O O Hf Ga O Ga O O Ga O O Ga Ga O Ga O Ga O Ga O O O O", "tags": "01000011111001110101001001000010001001101101101111101111101100010011000011211122222122212221112211222121211111121222211212121221121122211211212111111111111111111111", "positions_angstrom": [[1.488, 1.186, 7.11], [4.324, 1.276, 10.455], [5.208, 3.607, 6.454], [2.001, 6.512, 8.675], [0.108, 1.765, 7.805], [2.524, 10.424, 6.884], [0.27, 4.38, 12.262], [0.637, 2.964, 12.987], [4.285, 3.448, 15.21], [4.441, 4.881, 10.25], [9.287, 0.095, 10.52], [10.142, 4.735, 8.105], [2.964, 9.984, 8.403], [1.42, 8.962, 11.71], [3.967, 9.361, 10.436], [7.279, 8.794, 10.787], [0.076, 7.246, 5.311], [9.016, 9.028, 12.676], [6.92, 10.474, 6.323], [6.684, 0.15, 12.498], [5.449, 0.636, 6.657], [6.545, 5.991, 6.596], [5.345, 4.399, 11.54], [3.738, 6.014, 6.319], [5.057, 3.62, 8.071], [6.609, 4.162, 10.412], [7.717, 6.801, 5.84], [5.443, 2.107, 5.977], [2.614, 6.814, 5.487], [1.752, 9.341, 5.952], [2.358, 7.177, 10.091], [5.653, 4.68, 9.134], [9.348, 0.839, 7.295], [1.266, 7.563, 7.679], [0.264, 1.816, 9.403], [9.539, 5.99, 7.284], [3.376, 6.123, 7.904], [5.509, 5.633, 12.523], [9.836, 5.626, 12.792], [9.103, 8.836, 6.426], [2.871, 8.343, 11.112], [8.753, 2.493, 11.224], [10.342, 3.314, 7.324], [2.09, 3.188, 13.656], [8.812, 3.797, 14.63], [9.23, 7.217, 6.24], [9.949, 1.536, 10.782], [7.347, 9.175, 12.36], [5.237, 3.004, 12.353], [9.02, 4.466, 9.169], [2.688, 3.217, 15.172], [4.172, 0.146, 9.282], [5.091, 7.107, 13.09], [8.517, 5.61, 11.899], [0.146, 7.002, 12.693], [0.136, 5.73, 17.752], [10.358, 8.369, 11.861], [7.96, 9.428, 8.52], [0.586, 1.708, 11.965], [9.785, 8.153, 10.325], [6.523, 4.466, 6.028], [3.907, 4.44, 5.891], [3.986, 0.092, 6.137], [8.596, 9.235, 9.975], [1.427, 7.761, 6.062], [8.323, 10.082, 7.093], [9.446, 5.283, 14.354], [4.449, 1.053, 13.896], [5.176, 6.732, 6.129], [1.083, 5.178, 8.715], [6.45, 5.825, 8.247], [5.37, 0.556, 8.276], [7.324, 1.612, 19.58], [2.004, 2.764, 19.635], [7.342, 4.123, 21.825], [9.06, 8.046, 19.51], [5.576, 4.338, 18.404], [9.162, 5.504, 19.944], [7.343, 7.904, 23.204], [0.348, 6.657, 21.623], [3.843, 4.128, 21.835], [5.593, 5.239, 22.108], [3.841, 7.907, 23.21], [7.186, 8.394, 17.915], [5.593, -0.005, 22.117], [0.343, 4.128, 21.834], [9.092, 1.358, 23.597], [7.282, 0.376, 17.924], [2.092, 1.363, 23.604], [3.842, 2.659, 23.228], [5.593, 1.36, 23.594], [0.293, 6.928, 19.559], [7.3, 7.015, 19.461], [2.09, 5.53, 19.714], [2.093, 9.055, 23.641], [2.093, 3.807, 23.647], [4.957, 9.256, 16.151], [2.011, 8.02, 20.062], [9.089, 3.803, 23.646], [0.346, 9.382, 21.824], [3.835, 1.41, 21.641], [5.501, 5.546, 19.986], [2.091, 6.612, 23.588], [4.346, 0.783, 17.682], [7.341, 1.405, 21.639], [9.06, 2.83, 19.647], [6.298, 1.55, 15.561], [5.582, 2.847, 19.836], [9.301, 0.756, 16.444], [3.855, 1.76, 19.434], [1.978, 7.441, 15.838], [3.831, 6.658, 21.624], [9.007, 9.373, 17.778], [0.345, 7.905, 23.209], [5.595, 9.051, 23.636], [2.093, 0.001, 22.122], [7.343, 9.378, 21.818], [7.319, 5.54, 18.066], [7.356, 3.556, 14.03], [3.841, 9.382, 21.824], [3.848, 7.472, 16.233], [0.342, 2.658, 23.229], [5.539, 9.58, 18.242], [9.094, 6.608, 23.576], [0.297, 1.616, 19.547], [9.093, 5.239, 22.108], [2.092, 5.245, 22.113], [3.759, 7.039, 19.574], [5.573, 0.288, 19.955], [5.596, 3.805, 23.647], [5.517, 8.086, 19.717], [2.236, 0.283, 20.0], [5.591, 6.611, 23.575], [0.344, 1.41, 21.642], [7.343, 2.656, 23.225], [9.325, 8.211, 16.246], [9.112, 0.298, 19.906], [9.091, 9.048, 23.634], [0.269, 2.975, 17.819], [8.985, 4.281, 18.214], [9.094, -0.005, 22.117], [3.816, 3.427, 18.112], [7.341, 6.651, 21.62], [1.945, 4.209, 18.107], [8.468, 4.196, 10.796], [8.738, 3.54, 16.232], [1.931, 9.445, 18.742], [2.134, 1.785, 15.836], [10.005, 2.738, 14.172], [4.735, 0.527, 15.665], [3.544, 8.633, 18.156], [3.777, 7.673, 12.306], [7.762, 1.781, 16.555], [0.476, 1.511, 16.498], [7.183, 2.998, 17.987], [5.078, 0.984, 12.104], [4.224, 6.092, 17.734], [0.325, 7.253, 16.467], [6.393, 8.079, 13.108], [5.674, 2.775, 14.223], [2.058, 4.379, 16.126], [4.664, 6.831, 14.62], [0.544, 8.363, 18.071], [0.762, 0.35, 17.991]]}, "run_times": ["melt and quench of 2 cells with the learned potential PET-MAD, 64 runs (164 atoms): 2,658 to 6,344 s each on 4 vCPUs (AMD EPYC, Intel Xeon).", "r²SCAN relaxation, 128 runs (164 atoms): 89 to 1,094 s each on 16 vCPUs (AMD EPYC, Intel Xeon).", "HSE06 single point, 4 runs (164 atoms): 358 to 728 s each on 16 vCPUs (AMD EPYC, Intel Xeon)."]}